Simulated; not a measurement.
{"formula": "Na4LiCe3Se8", "space_group": "R-3m", "property": "electric field gradients and quadrupole couplings", "method": {"name": "r²SCAN+rVV10", "program": "dft", "known_error": "In our tests on 74 crystals, none a known magnet or with a U, 83 quadrupole couplings lay typically 10% from the measured ones, but small ones can be far off, and in four salts with nearly degenerate d orbitals Fe's Mössbauer splittings were mostly 1.6 to 3 times too large."}, "notes": ["The gradients are for atoms at rest. Vzz is the tensor's principal value of largest size. A coupling is the size of eQVzz/h, for the isotope's tabulated quadrupole moment Q (Stone, IAEA, INDC(NDS)-0833, 2021). A site's number counts its element's sites in the structure's order.", "Spin–orbit coupling is left out, which can move the gradients at and beside Ce. In our tests it moved some heavy elements' by next to nothing, and Bi's in Bi₂Se₃ by over half.", "The gradients are those of the magnetic state, whose order, uneven filling of the orbitals or slight distortion can give a site a gradient or an asymmetry that the structure's symmetry forbids. Where it makes a site's atoms differ, the largest is given. An NQR line leaves out the hyperfine field of that order, which would split it.", "The remaining notes are on the crystal's structure and ground state.", "r²SCAN leaves the 4f electron of trivalent Ce at the Fermi level, which can make an insulator a metal. A partly filled 4f shell has several states in r²SCAN, and a calculation can end in one that is up to 0.1 eV per atom above the lowest.", "r²SCAN+rVV10 can give a metal moments that are too large, or that the real one lacks, and can choose the wrong order."], "caution": "Some of these results are doubtful; see the notes after them.", "structure": {"cell": {"a": 8.367, "c": 20.356}, "sites": [["Na", "3a", 0, 0, 0], ["Na", "9e", 0.5, 0, 0], ["Li", "3b", 0, 0, 0.5], ["Ce", "9d", 0.5, 0, 0.5], ["Se", "6c", 0, 0, 0.2471], ["Se", "18h", 0.1649, 0.8351, 0.09]], "relaxed_in": "r²SCAN+rVV10", "starting_structure": "a calculated one from the Alexandria database"}, "values": {"sites": {"Na1": {"Vzz_1e21_V_per_m2": -0.16, "asymmetry": 0.0, "Vzz_axis": "along c", "isotope": "23Na", "quadrupole_coupling_size_MHz": 0.392, "highest_NQR_line_MHz": 0.196}, "Na2": {"Vzz_1e21_V_per_m2": -0.09, "asymmetry": 0.88, "Vzz_axis": "at 66° to its shortest bond (to Se)", "isotope": "23Na", "quadrupole_coupling_size_MHz": 0.221, "highest_NQR_line_MHz": 0.124}, "Li": {"Vzz_1e21_V_per_m2": 0.02}, "Ce": {"Vzz_1e21_V_per_m2": null}, "Se1": {"Vzz_1e21_V_per_m2": 0.01}, "Se2": {"Vzz_1e21_V_per_m2": -1.49, "asymmetry": 0.73}}}, "ground_state": {"method": "r²SCAN+rVV10", "program": "dft", "energy_above_hull_meV_per_atom": 23, "magnetic_order": "ferromagnetic", "kind_of_order_is_decided_in_this_method": false}, "notes_on_the_results": {"notes": ["In 10²¹ V/m², Vzz comes out as +6.84 (asymmetry 0.10) at Ce. That isn't given as a value, since the f shell may be partly filled, and this calculation can't be relied on for which of its orbitals are filled.", "At Li, Se1 and Se2, a coarser mesh of k-points may change the gradient by up to a quarter, or by 0.04 × 10²¹ V/m² where it is small.", "At Li the asymmetry comes out as 0.00, and 7Li's coupling and highest NQR line as 0.015 and 0.007 MHz. Only Vzz is given as a value, and it shows only that the gradient is near zero, since in a metal so small a one may be mostly the k-mesh's noise.", "At Se1 the asymmetry comes out as 0.00. Only Vzz is given as a value, and it shows only that the gradient is near zero, since in a metal so small a one may be mostly the k-mesh's noise.", "Where the asymmetry is near 1, Vzz's sign and axis say little.", "The remaining notes are on the crystal's structure and ground state.", "The magnetic order is undecided, since the lowest states are too close to rank with confidence.", "The ground state's Fermi level lies less than 0.1 eV above a gap of about 0.6 eV, with 1 electron between them for every 16 atoms, and less than 0.1 eV below a gap of about 0.4 eV, with 2 holes between them for every 16 atoms."]}, "run_times": {"this_property": ["r²SCAN+rVV10 single point with electric field gradients, 2 runs (16 atoms, spin-polarised): 7.7 min (6×6×6 k-mesh) and 16 min (8×8×8 k-mesh) on 16 vCPUs (Intel Xeon)."]}}